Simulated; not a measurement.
{"formula": "CaYRhPt", "space_group": "P4mm", "property": "plasma frequency and Fermi velocity", "method": {"name": "r²SCAN", "program": "The DFT code and BoltzTraP2 26.3.1", "known_error": "In our tests on 28 metals, its plasma frequencies missed the measured ones by 13% in the median and were mostly too high, most of all in the magnets Fe and FeSn, at 1.7 and 2.6 times the measured."}, "notes": ["BoltzTraP2 interpolated the bands from 10598 irreducible k-points. The sums over the Fermi surface are at 300 K, without spin–orbit coupling. The plasma frequency is Drude's, unscreened. All electrons are taken to have one mean free path λ, which isn't calculated. Correlations that make electrons heavier are left out."], "values": {"plasma_frequency_eV": 2.64, "rms_fermi_velocity_1e5_m_per_s": 4.34, "resistivity_times_mean_free_path_1e-16_ohm_m2": 36.3, "lowest_plasma_frequency_eV": 2.13, "highest_plasma_frequency_eV": 3.44, "resistivity_times_mean_free_path_along_best_axis_1e-16_ohm_m2": 25.2, "resistivity_times_mean_free_path_along_worst_axis_1e-16_ohm_m2": 46.5}, "structure": {"cell": {"a": 3.434, "c": 6.957}, "sites": [["Ca", "1a", 0, 0, 0], ["Y", "1a", 0, 0, 0.4942], ["Rh", "1b", 0.5, 0.5, 0.2662], ["Pt", "1b", 0.5, 0.5, 0.7332]], "relaxed_in": "r²SCAN", "starting_structure": "a calculated one from the Alexandria database"}, "ground_state": {"method": "r²SCAN", "program": "dft", "energy_above_hull_meV_per_atom": 52, "magnetic_order": "none"}, "notes_on_the_results": {"notes": ["The plasma frequency is 2.13 eV in the ab plane and 3.44 along c, with a root mean square of 2.64. On their own k-mesh, these sums have 0.29 states per eV and atom at the Fermi level.", "The resistivity times λ is 46.5 × 10⁻¹⁶ Ω m² in the ab plane and 25.2 along c, with a harmonic mean of 36.3.", "The remaining notes are on the crystal's structure and ground state.", "Spin–orbit coupling takes the ground state's density of states at the Fermi level from 0.28 to 0.21 per eV per atom."]}, "run_times": {"this_property": ["r²SCAN single point with band energies, 8 runs (4 atoms, 512 k-points): from 13 s to 26 s (both of those: bands at 320 k-points) on 4 vCPUs (AMD EPYC), summing to 2.3 min.", "r²SCAN single point with band energies, 8 runs (4 atoms, 512 k-points): from 13 s (bands at 2,120 k-points) to 20 s (bands at 2,119 k-points) on 16 vCPUs (AMD EPYC), summing to 2.1 min.", "BoltzTraP2, band interpolation and Boltzmann transport, 4 runs (4 atoms, 5 bands): from 11 s (105 irreducible k-points) to 25 s (1,470 irreducible k-points) on 4 vCPUs (AMD EPYC), summing to 64 s.", "BoltzTraP2, band interpolation and Boltzmann transport, 2 runs (4 atoms, 5 bands): 3.1 min (3,990 irreducible k-points) and 8.8 min (10,598 irreducible k-points) on 32 vCPUs (AMD EPYC).", "Together these used 7.2 vCPU-hours."]}}